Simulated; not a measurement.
{"formula": "YMgIn", "space_group": "P-62m", "property": "vacancy", "of": {"defect": "Mg vacancy", "charge": 0}, "method": {"name": "r²SCAN supercell, relaxed in a fixed cell", "program": "dft", "known_error": "In 25 pure metals the vacancy's energy was 0.3 eV from the measured one on average and up to 1.1 eV off; no alloy or metallic compound was checked, and of magnetic compounds only two oxides, whose O vacancies were 0.3 and 0.9 eV too high."}, "notes": ["It is in a supercell of 54 atoms that repeats every 9.3 Å.", "Its cell was run without spin, so no moment was looked for.", "In the compound the chemical potential of Mg is at most its element's, and wherever it is lower, the vacancy costs less by as much."], "values": {"formation_energy_with_its_atom_put_in_its_element_eV": 1.55, "the_same_with_no_atom_moved_eV": 1.65, "element_as": "hcp Mg (space group P6_3/mmc)", "change_of_net_moment_muB": null}, "structure": {"cell": {"a": 7.523, "c": 4.666}, "sites": [["Y", "3f", 0.4341, 0, 0], ["Mg", "3g", 0.7587, 0, 0.5], ["In", "1a", 0, 0, 0], ["In", "2d", "1/3", "2/3", 0.5]], "relaxed_in": "r²SCAN", "starting_structure": "a calculated one from the Materials Project"}, "ground_state": {"method": "r²SCAN", "program": "dft", "energy_above_hull_meV_per_atom": 0, "magnetic_order": "none"}, "notes_on_the_results": {"notes": ["Relaxing moves the nearest atoms: 4 In by 0.06 Å inwards on average; 2 Mg by 0.11 Å inwards; 2 Y by 0.12 Å inwards.", "A learned potential (PET-OMat) gave DFT its first guess, and found no other low minimum by pushing the atoms around this vacancy."]}, "run_times": {"this_property": ["The learned potential PET-OMat, relaxations of a supercell with a vacancy (53 atoms, 1 defect position): 21 s on 16 vCPUs (Intel Xeon).", "r²SCAN relaxation in a fixed cell, 2 runs (12 k-points, 4 steps): 31 s (54 atoms) and 33 s (53 atoms) on 16 vCPUs (AMD EPYC).", "r²SCAN single point, 2 runs (9 atoms): 10 s (72 k-points) and 30 s (1,050 k-points) on 4 vCPUs (AMD EPYC).", "r²SCAN single point, 2 runs (53 atoms): 26 s (12 k-points) and 1.8 min (175 k-points) on 16 vCPUs (AMD EPYC).", "Together these used 61 vCPU-minutes.", "Its runs, timed or not, include those on the perfect crystal, but not any shared ones behind its element's energy."]}}